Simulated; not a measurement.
{"formula": "Mg3MnCl8", "space_group": "R-3m", "property": "band gap", "method": {"name": "HSE06, without phonons or spin–orbit coupling", "program": "dft"}, "notes": ["Whether the gap is direct is judged in the zone of the magnetic cell, which is twice as large as the crystal's primitive cell and folds its bands.", "Excitations within a partly filled d shell can absorb light far below this gap.", "The remaining notes are on the crystal's structure and ground state.", "r²SCAN+U+rVV10 can choose the wrong magnetic order, or give one to a crystal that really has none."], "values": {"band_gap_eV": 5.41, "gap_type": "direct", "least_direct_gap_eV": 5.41, "sizes_of_the_largest_moments_within_atomic_spheres_μB": {"Mn": 4.5}}, "structure": {"cell": {"a": 7.281, "c": 17.5}, "sites": [["Mg", "9d", 0.5, 0, 0.5], ["Mn", "3b", 0, 0, 0.5], ["Cl", "6c", 0, 0, 0.2448], ["Cl", "18h", 0.1645, 0.8355, 0.088]], "relaxed_in": "r²SCAN+U+rVV10 (U = 1.7 eV on Mn)", "starting_structure": "a calculated one from the Alexandria database"}, "ground_state": {"method": "r²SCAN+U+rVV10", "program": "dft", "energy_above_hull_meV_per_atom": 1, "band_gap_eV": 4.52, "magnetic_order": "antiferromagnetic"}, "notes_on_the_results": {"notes": ["The remaining notes are on the crystal's structure and ground state.", "The crystal's relaxation began in space group C2/m with 12 atoms in the primitive cell, and ended within 0.03 Å of the higher symmetry of space group R-3m.", "The spins lie 7.2 Å or more apart and hardly couple, so they would be paramagnetic at all but the lowest temperatures."], "on_the_method": {"known_error": "We have no test on such salts of divalent manganese, and in our tests on ten ionic halides without moments, to which it gave 4 to 6 eV, HSE06 was 1.1 to 2.6 eV narrower than the measured band gap."}}, "run_times": {"this_property": ["HSE06 single point with band energies (24 atoms, 12 k-points, bands at 6 k-points, spin-polarised): 44 s on 16 vCPUs (AMD EPYC)."]}}